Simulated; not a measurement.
{"formula": "Sr2Fe2O5", "space_group": "Pbcm", "property": "magnetic ground state among collinear orders", "method": {"name": "r²SCAN+U (U = 2.5 eV on Fe)", "program": "dft", "known_error": "On oxides and halides with a U in our tests, it told rightly whether a magnet has a net moment or is an antiferromagnet in 158 of 184, missed measured ordered moments by 0.3 μB on average, and gave an order to 10 of 11 that really have none. Its competing phases and elements may have used any of our builds. Put on one zero, their energies agreed within 0.13 meV per atom in nine of ten, but about one magnetic run in fifty ended in another state."}, "notes": ["The moments are spins alone, and a site's is that within a sphere whose radius is about 0.4 of its atom's shortest bond.", "A label such as Fe1 counts that element's sites, in the structure's order.", "In our tests on oxides, the gap in r²SCAN with a U missed measured ones by 0.5 eV on average, and was about as often too wide as too narrow."], "caution": "Some of these results are doubtful; see the notes after them.", "structure": {"cell": {"a": 5.545, "b": 11.409, "c": 15.475}, "sites": [["Sr", "8e", 0.005, 0.2415, 0.1086], ["Sr", "8e", 0.4937, 0.0084, 0.1087], ["Fe", "4a", 0, 0, 0], ["Fe", "4c", 0.4997, 0.25, 0], ["Fe", "4d", 0.0406, 0.4657, 0.25], ["Fe", "4d", 0.459, 0.7843, 0.25], ["O", "4d", 0.1246, 0.8199, 0.25], ["O", "4d", 0.375, 0.43, 0.25], ["O", "8e", 0.0156, 0.0254, 0.1397], ["O", "8e", 0.2507, 0.1243, 0.5103], ["O", "8e", 0.2493, 0.6256, 0.5065], ["O", "8e", 0.488, 0.2245, 0.1396]], "relaxed_in": "r²SCAN+U (U = 2.5 eV on Fe)", "starting_structure": "a calculated one from the Materials Project"}, "values": {"magnetic_order": "ferrimagnetic", "kind_of_order_is_decided_in_this_method": true, "net_moment_μB_per_formula_unit": 0.0, "site_moments_μB": {"Fe1": 3.9, "Fe2": -3.89, "Fe3": -3.67, "Fe4": 3.67, "O3": -0.11, "O6": 0.11}, "list_of_orders": [{"order": "the ground state's order (spins opposed in all of the Fe3–Fe4 pairs at 3.46 Å, all of the Fe1–Fe3 pairs at 3.92 Å, all of the Fe2–Fe4 pairs at 3.92 Å, all of the Fe1–Fe2 pairs at 3.98 Å and all of the Fe3–Fe4 pairs at 4.33 Å)", "energy_meV_per_magnetic_atom": -231}, {"order": "spins opposed in all of the Fe3–Fe4 pairs at 3.46 Å, half of the Fe1–Fe3 pairs at 3.92 Å, half of the Fe2–Fe4 pairs at 3.92 Å, all of the Fe1–Fe2 pairs at 3.98 Å and all of the Fe3–Fe4 pairs at 4.33 Å", "energy_meV_per_magnetic_atom": -199}, {"order": "spins opposed in all of the Fe3–Fe4 pairs at 3.46 Å, half of the Fe1–Fe3 pairs at 3.92 Å, half of the Fe2–Fe4 pairs at 3.92 Å, all of the Fe1–Fe2 pairs at 3.98 Å and half of the Fe3–Fe4 pairs at 4.33 Å", "energy_meV_per_magnetic_atom": -199}, {"order": "parallel spins", "energy_meV_per_magnetic_atom": 0}]}, "ground_state": {"method": "r²SCAN+U", "program": "dft", "energy_above_hull_meV_per_atom": 0}, "notes_on_the_results": {"notes": ["By their coarse meshes of k-points, the list's energies can be several meV off.", "Its opposed Fe moments are equal, as in an antiferromagnet, and it counts as ferrimagnetic only because no symmetry relates their sites. Spins are opposed in all of the Fe3–Fe4 pairs at 3.46 Å and in all of the Fe1–Fe3 pairs at 3.90 Å. The pairs that O bridges at over 140° are Fe–O–Fe at 3.90 Å (148 to 149°) and 3.98 Å (171 to 174°), all opposed.", "This is the lowest state found from 68 collinear starts. The list's distances and energies, per Fe, are from rougher runs with fewer k-points, on the structure relaxed from parallel spins. With the two compared states relaxed and with the full k-points, this state lies 238 meV per Fe below parallel spins. The list leaves out further states, from −199 up."]}}